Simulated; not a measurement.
{"formula": "C14H11LiO4", "space_group": "P-1", "property": "doping limits", "method": {"name": "r²SCAN+rVV10 supercells of the charged native defects, at one k-point, corrected for their size, and set against HSE06's band edges", "program": "VASP 6.6.1, with our DFT code for the band edges and the permittivity, and pydefect 0.10.1 for the correction", "known_error": "Where two crystals' limits differed by 0.75 eV or more, the one with the lower value had reached the higher measured carrier density in 26 of 26 p-type pairs, mostly against three oxides, and 36 of 47 n-type ones, and in wide gaps the limits can be too hopeful by 0.7 eV or more."}, "notes": ["A limit is the Fermi level at which the first of these native defects costs nothing, and says nothing of whether a dopant dissolves or is shallow.", "The remaining notes are on the crystal's structure and ground state.", "The gap in r²SCAN+rVV10 is typically 20 to 30% too narrow, by our tests."], "values": {"host_band_gap_eV": 4.44, "p_type_limit_above_valence_band_eV": null, "n_type_limit_below_conduction_band_eV": null, "growth_for_these_limits": "the only one that competing phases leave"}, "structure": {"cell": {"a": 5.359, "b": 8.265, "c": 13.14, "alpha": 95.68, "beta": 94.6, "gamma": 95.04}, "sites": [["Li", "2i", 0.2034, 0.0586, 0.0614], ["H", "2i", 0.0467, 0.1635, 0.6307], ["H", "2i", 0.0278, 0.444, 0.9216], ["H", "2i", 0.079, 0.2206, 0.2246], ["H", "2i", 0.1387, 0.3697, 0.3989], ["H", "2i", 0.1622, 0.7743, 0.2094], ["H", "2i", 0.185, 0.6673, 0.4798], ["H", "2i", 0.3712, -0.0054, 0.2929], ["H", "2i", 0.3631, 0.4583, 0.2624], ["H", "2i", 0.4161, 0.7665, 0.0404], ["H", "2i", 0.444, 0.3235, 0.6035], ["H", "2i", 0.4291, 0.1423, 0.4672], ["C", "2i", 0.0118, 0.2948, 0.7778], ["C", "2i", 0.0292, 0.7131, 0.6241], ["C", "2i", 0.0615, 0.7977, 0.7218], ["C", "2i", 0.1288, 0.2608, 0.6884], ["C", "2i", 0.1194, 0.4173, 0.8523], ["C", "2i", 0.2119, 0.7338, 0.5559], ["C", "2i", 0.278, 0.9035, 0.7519], ["C", "2i", 0.3164, 0.9948, 0.857], ["C", "2i", 0.3533, 0.3498, 0.6732], ["C", "2i", 0.3451, 0.5057, 0.8374], ["C", "2i", 0.4277, 0.8398, 0.5855], ["C", "2i", 0.4618, 0.4717, 0.7476], ["C", "2i", 0.461, 0.9234, 0.6832], ["C", "2i", 0.4616, 0.6394, 0.9138], ["O", "2i", 0.1379, 0.9928, 0.9135], ["O", "2i", 0.3388, 0.6643, 0.9958], ["O", "2i", 0.344, 0.2774, 0.0992], ["O", "2i", 0.4673, 0.931, 0.115]], "relaxed_in": "r²SCAN+rVV10", "starting_structure": "a measured one from the Crystallography Open Database"}, "ground_state": {"method": "r²SCAN+rVV10", "program": "our DFT code", "energy_above_hull_meV_per_atom": 153, "magnetic_order": "none"}, "notes_on_the_results": {"notes": ["The limits are from vacancies of Li, H, C and O; the vacancies of whole C₇H₆O₂ and C₇H₅O₂ groups; interstitial Li, H, C and O; the antisites Li on H, Li on C, Li on O, H on Li, H on C, H on O, C on Li, C on H, C on O, O on Li, O on H and O on C. Of the sites of H, C and O, only three each were calculated. Net charges are in brackets, with any spin. The elements' usual charges are no guide here, so each is taken with its electrons paired at growing charges of both signs, up to one that is too great for it, and beyond 4 only as far as its ions' full charges lead. One that involves only Li keeps its usual charge, though. Unpaired electrons are tried where one of those states has a level for them. A listed state needn't be the defect's stable one anywhere in the gap, and at a high charge may include carriers that the host traps beside it. A defect that rebuilds its bonds in a way that wasn't calculated may cost less, which would make a limit too hopeful. No group was calculated as an interstitial. The supercell has 120 atoms, and its images lie 9.4 Å apart. There, at one mean-value k-point, away from Γ, VASP relaxed 385 defect structures with PBEsol, and then, with r²SCAN+rVV10, each defect's best at each charge that it held. A relaxation stops, often at its first step in the second functional, once it is predicted to gain under 4 meV more in the first or 8 meV in the second, and that gain is counted. One that runs out of steps may have up to 50 meV left. The size correction (after Kumagai and Oba) uses a static permittivity of 2.6 to 4.2 by axis.", "Aligned by the mean electrostatic potential, HSE06's valence-band top lies 0.35 eV below r²SCAN+rVV10's, and its conduction-band bottom 0.40 eV above r²SCAN+rVV10's, whose gap is 3.68 eV with the supercell's settings. The chemical potentials are bounded by the crystal's competing phases, calculated in our DFT code with r²SCAN+rVV10 at 0 K, and by H₂ and O₂ at 1000 K and 1 bar, with free energies from CODATA and the NIST-JANAF tables. Any lower form of its own formula is ignored. These energies put the crystal 153 meV per atom above its competing phases of other formulas, so it is taken as level with them, which narrows the chemical potentials' range or fixes them. No growth is in equilibrium with so unstable a crystal. Its own atoms' chemical potentials are on average 0.15 eV higher than those that are used, and one element's may be many times that, which could shift a limit either way. By that average the C₇H₅O₂ vacancy, which sets the p-type limit, would cost 2.1 eV more. So that limit doesn't count as a value, by any hybrid's band edges.", "p-type limit, only for information: 2.92 eV, counted from the valence-band top into the gap. With the Fermi level there, the C₇H₅O₂ vacancy (+) costs nothing. This is with chemical potentials, counted from the elements at 0 K, of −2.31 eV for Li, −0.32 eV for H, 0.00 eV for C and −2.56 eV for O, in equilibrium with elemental C, solid CH₄ from the Materials Project, solid H₂O from the Materials Project and solid Li₂CO₃ from the Materials Project. By these energies the crystal can't form from H₂ and O₂ at 1000 K and 1 bar (−0.71 eV for H and −1.10 eV for O).", "In that growth, with the Fermi level at the valence-band top, the formation energies, in the order in which the donors would pin it, are −2.92 eV for the C₇H₅O₂ vacancy (+), −1.48 eV for interstitial H (+), −1.27 eV for H on O (+), −0.95 eV for interstitial Li (+), −0.90 eV for Li on O (+), −0.53 eV for Li on C (+), −0.22 eV for Li on O (2+, spin 1/2), −0.22 eV for O on C (2+), −0.11 eV for the O vacancy (2+), 0.01 eV for Li on O (3+), 0.31 eV for the O vacancy (+, spin 1/2), 0.46 eV for Li on H (+, spin 1/2), 1.02 eV for Li on H (2+), 0.56 eV for the C vacancy (+, spin 1/2), 0.85 eV for O on C (+, spin 1/2), 1.78 eV for interstitial C (2+), 0.96 eV for H on C (+), 2.03 eV for the C vacancy (2+), 3.13 eV for C on O (2+), 1.83 eV for interstitial C (+, spin 1/2), 1.89 eV for O on H (+), 4.16 eV for C on Li (2+, spin 1/2), 4.17 eV for interstitial O (2+), 2.27 eV for the H vacancy (+), 2.64 eV for C on H (+), 3.32 eV for C on O (+, spin 1/2), 3.80 eV for interstitial O (+, spin 1/2) and 6.85 eV for O on Li (+). Where a defect costs more at a greater charge, by these energies it never takes that charge with the Fermi level in the gap. For a lower form of the H vacancy (+), a lower form of interstitial C (2+), Li on C (3+), a lower form of Li on O (+), C on Li (+), C on Li (3+), C on H (3+), a lower form of C on O (2+) and C on O (4+) there is only a rough estimate from PBEsol, by which each would pin the Fermi level later. Around the C₇H₅O₂ vacancy (+), its 2 nearest H (at first 3.03 to 3.49 Å away) move about 0.25 Å inwards, its 3 nearest C (at first 3.49 to 3.66 Å away) move about 0.2 Å inwards, and its nearest O (at first 3.66 Å away) moves about 0.25 Å inwards, counted from where the group's middle was.", "n-type limit: not settled, since the whole cell rearranged around one form of H on C (−), which might pin first. The structures that did settle put it at 0.23 eV or more, counted from the conduction-band bottom into the gap. With the Fermi level at that value, the H vacancy (−) costs nothing. This is in the same growth.", "In that growth, with the Fermi level at the conduction-band bottom, the formation energies, in the order in which the acceptors would pin it, are −0.23 eV for the H vacancy (−), −0.09 eV for the Li vacancy (−), 0.00 eV for O on H (−), 0.28 eV for interstitial H (−), 0.61 eV for H on C (−), 0.76 eV for Li on C (−), 0.76 eV for the O vacancy (−, spin 1/2), 1.82 eV for the O vacancy (2−), 1.01 eV for the C vacancy (−, spin 1/2), 2.10 eV for interstitial O (2−), 2.11 eV for the C vacancy (2−), 1.17 eV for H on O (−), 2.49 eV for H on Li (2−), 1.42 eV for H on Li (−, spin 1/2), 3.05 eV for interstitial C (2−), 5.36 eV for C on H (3−), 3.69 eV for C on H (2−, spin 1/2), 3.71 eV for C on O (2−), 2.14 eV for interstitial O (−, spin 1/2), 2.70 eV for interstitial C (−, spin 1/2), 2.72 eV for Li on O (−), 2.86 eV for C on O (−, spin 1/2), 4.22 eV for C on H (−) and 4.86 eV for O on Li (−). Where a defect costs more at a greater charge, by these energies it never takes that charge with the Fermi level in the gap. For a lower form of the C vacancy (2−), the C vacancy (4−), a lower form of interstitial O (2−), Li on C (3−), C on Li (−), C on Li (2−), a lower form of C on O (2−), a lower form of O on Li (−), O on Li (3−) and O on C (2−) there is only a rough estimate from PBEsol, by which each would pin the Fermi level later. Around the H vacancy (−), its nearest O (at first 1.01 Å away) moves about 0.2 Å outwards.", "HSE06 often falls short in a gap this wide. DD-RSH-CAM, a hybrid whose exact exchange follows the crystal's screening in r²SCAN, puts the band edges 6.1 eV apart, by our DFT code and without spin–orbit coupling. In oxides that is often 0.5 eV or more too wide. With its edges in place of HSE06's, the same defects would give a p-type limit of 3.75 eV. In our tests on four oxides and nitrides, published n-type limits lay within about 0.2 eV of DD-RSH-CAM's, and three p-type ones between the two hybrids'.", "The H vacancy (3+), the H vacancy (2+), the C vacancy (4+), the O vacancy (4+), the C₇H₆O₂ vacancy (2+), the C₇H₆O₂ vacancy (+), the C₇H₅O₂ vacancy (3+), the C₇H₅O₂ vacancy (2+), interstitial H (3+), interstitial H (2+), interstitial C (4+), interstitial C (3+), interstitial O (4+), interstitial O (3+), Li on H (4+), Li on C (5+), H on Li (2+), H on Li (+), H on C (3+), H on C (2+), H on O (3+), H on O (2+), O on Li (3+), O on H (3+), O on H (2+), O on C (4+) and O on C (3+) are left out, since each doesn't hold that charge here, and takes electrons from the valence band or from distant atoms. The H vacancy (3−), the H vacancy (2−), the O vacancy (4−), the O vacancy (3−), the C₇H₆O₂ vacancy (2−), the C₇H₆O₂ vacancy (−), the C₇H₅O₂ vacancy (−), interstitial H (3−), interstitial H (2−), interstitial C (4−), interstitial C (3−), interstitial O (4−), interstitial O (3−), Li on H (2−), Li on H (−), Li on O (3−), Li on O (2−), H on Li (4−), H on C (3−), H on C (2−), H on O (3−), H on O (2−), C on Li (3−), C on H (5−), C on H (4−), C on O (4−), C on O (3−), O on H (3−), O on H (2−), O on C (4−) and O on C (3−) are left out, since each doesn't hold that charge here, and gives electrons to the conduction band or to distant atoms. Whether a defect holds a charge was tested only in PBEsol or r²SCAN, so a state that is left out might be held with the Fermi level between r²SCAN's band edge and HSE06's. A hole or an electron in a wide orbital that is made of a band's own states is taken to move with that band's edge from r²SCAN to HSE06. The formation energies above include that change, which is 0.71 eV for the C vacancy (2+), 0.81 eV for the C vacancy (2−), 0.81 eV for the O vacancy (2−), 0.40 eV for the O vacancy (−, spin 1/2), 0.81 eV for Li on O (−), 0.81 eV for H on Li (2−) and 0.40 eV for H on Li (−, spin 1/2).", "The remaining notes are on the crystal's structure and ground state.", "Its volume ends 5% smaller than in the measured structure from which it began. The calculation leaves out thermal and zero-point expansion."]}, "run_times": {"this_property": ["Our DFT code, r²SCAN single point, 2 runs (60 atoms): 10 s (18 k-points) and 20 s (80 k-points) on 16 vCPUs (AMD EPYC).", "Our DFT code, r²SCAN single point with band energies, 3 runs (60 atoms, 18 k-points): from 10 s (bands at 15 k-points) to 23 s (bands at 88 k-points) on 16 vCPUs (AMD EPYC), summing to 52 s.", "Our DFT code, HSE06 single point with band energies (60 atoms, 12 k-points, bands at 2 k-points): 2.4 min on 16 vCPUs (AMD EPYC).", "Our DFT code, r²SCAN single point with band energies (60 atoms, 36 k-points, bands at 4 k-points): 9 s on 16 vCPUs (AMD EPYC).", "Our DFT code, r²SCAN DFPT Γ-point phonons, permittivity and Born charges with their ground state (60 atoms, 18 k-points, further k-points of its own for the field's response): 89 s on 16 vCPUs (AMD EPYC).", "pydefect, finite-size charge corrections, 438 runs: 2 to 4 s each on 4 vCPUs, summing to 20 min.", "Our DFT code, r²SCAN DFPT permittivity and Born charges with their ground state (60 atoms, 18 k-points, further k-points of its own for the field's response): 86 s on 16 vCPUs (Intel Xeon).", "Our DFT code, RPA@r²SCAN dielectric matrix at one q-point with its ground state (60 atoms, 2 k-points, 2,397 empty bands, 100 eV screening cutoff): 4.7 min on 16 vCPUs (Intel Xeon).", "Our DFT code, DD-RSH-CAM single point (60 atoms, 12 k-points): 7.0 min on 16 vCPUs (Intel Xeon).", "Our DFT code, DD-RSH-CAM's screened stand-in single point with band energies (60 atoms, 12 k-points, bands at 2 k-points): 6.2 min on 16 vCPUs (Intel Xeon).", "Its runs, timed or not, include those on the perfect crystal, and any on an element, but not those behind its hull of competing phases."]}}